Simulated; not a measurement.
{"formula": "Pt3In0.75Zr0.25", "space_group": "Pm-3m", "property": "random alloy", "of": {"alloy": "Pt3In1-xZrx", "x": 0.25}, "method": {"name": "r²SCAN on a special quasirandom cell of 64 atoms, at 0 K and without the entropy of mixing", "program": "The DFT code, and icet 4.0 for the arrangement", "known_error": "We have no test on such alloys, and in our tests on eight alloys of two metals, the mixing energy missed the measured or fitted one by 17 meV per atom on average, and by 48 in Cu–Au."}, "notes": ["Neither end member was found to have moments, and the cell was calculated without spin.", "The cell holds only 4 Zr atoms, so it is a rough stand-in for a random alloy.", "The distances are means over each shared site's 12 nearest atoms."], "caution": "Some of these results are doubtful; see the notes after them.", "structure": {"cell": {"a": 4.016}, "sites": [["Pt", "3c", 0, 0.5, 0.5], [{"In": 0.75, "Zr": 0.25}, "1a", 0, 0, 0]], "relaxed_in": "r²SCAN", "starting_structure": "one between the relaxed Pt3In and ZrPt3, both begun in the structure of Pt3In, which is a measured one from the Crystallography Open Database"}, "values": {"mixing_energy_meV_per_atom": -22.9, "interaction_parameter_eV_per_shared_site": -0.488, "formation_energy_eV_per_atom": -0.624, "density_g_per_cm3": 17.79, "volume_Å3_per_atom": 16.2, "volume_above_vegards_law_percent": 0.0, "mean_nearest_neighbour_distances_Å": {"Pt–In": 2.85, "Pt–Zr": 2.82}}, "ground_state": {"method": "r²SCAN", "program": "dft", "energy_above_hull_meV_per_atom": 3}, "notes_on_the_results": {"notes": ["Among measured and predicted phases the hull is of ZrPt9In2 (P4/mmm) and Pt3In (Pm-3m), and lies 26 meV per atom below the end members in this structure, from which the mixing energy is taken.", "The mixing energy takes the end members on the cell's own k-points, and would be −22.7 meV per atom with them on their usual meshes. In our tests on small cells of metals, the k-points left errors of up to 4 meV per atom in the mixing energy.", "The structure is the supercell's average, in Pt3In's symmetry, and the atoms lie up to 0.03 Å from its sites. A learned potential took the relaxation's first steps, and DFT finished it.", "The formation energy is relative to fcc Pt, tetragonal In and ω-Zr (lower in r²SCAN than its usual form).", "Another structure of this formula, one from Alexandria in space group P4/mmm, lies 3 meV per atom below the crystal, which counts as a tie, and has nearly the same volume."]}, "run_times": {"this_property": ["r²SCAN single point, 17 runs: from 1 s (4 atoms, 500 k-points, light settings) to 55 s (8 atoms, 216 k-points, spin-polarised, light settings) on 4 vCPUs, summing to 4.2 min.", "r²SCAN single point (64 atoms, 108 k-points): 39 min on 16 vCPUs (AMD EPYC).", "r²SCAN relaxation, 5 runs (4 atoms): from 4 s (256 k-points, 5 steps) to 48 s (3,456 k-points, 4 steps) on 4 vCPUs (AMD EPYC), summing to 85 s.", "r²SCAN relaxation (64 atoms, 48 k-points, 4 steps): 20 min on 16 vCPUs (AMD EPYC).", "r²SCAN single point with band energies, 2 runs (4 atoms, 686 k-points, bands at 140 k-points): 4 to 8 s each on 4 vCPUs (Intel Xeon).", "r²SCAN single point with density of states (4 atoms, 2,000 k-points): 11 s on 4 vCPUs (Intel Xeon).", "r²SCAN+SOC single point with density of states (4 atoms, 2,000 k-points): 18 s on 16 vCPUs (Intel Xeon).", "The learned potential PET-MAD, first guess at the structure, which DFT may not use (4 atoms): 9 s on 4 vCPUs (Intel Xeon).", "The learned potential PET-MAD, relaxations of the shaken end members, with the choice of their supercell (64 atoms): 24 s on 4 vCPUs (Intel Xeon).", "icet and the learned potential PET-MAD, search for a special quasirandom structure, and its relaxation to start DFT from (64 atoms): 23 s on 4 vCPUs (Intel Xeon).", "Together these used 16 vCPU-hours.", "Of these, the runs added for a random alloy's supercell (methods run: r²SCAN, a learned potential) used 16 vCPU-hours.", "A calculation may also rest on runs that weren't added for it.", "Its runs, timed or not, include those on its pure end members."]}}